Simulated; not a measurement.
{"formula": "CoO", "space_group": "R-3m", "property": "sound speeds, the Debye temperature, and rough estimates of the thermal conductivity", "method": {"name": "Christoffel's equation for sound, starting from the crystal as relaxed in rev-vdW-DF2", "program": "VASP 6.6.1", "run_in": "rev-vdW-DF2", "by_quantity": ["Debye temperature, longitudinal speed of sound, transverse speed of sound: rev-vdW-DF2, from the elastic constants"], "in_general": "The elastic constants, from strained cells in the ground state's own method, give the speeds and the Debye temperature. Cahill's model gives the conductivity of a glass, and Slack's formula a rough one for the crystal, with no scattering calculated and the anharmonicity guessed from Poisson's ratio. In our test on 51 measured crystals, with r²SCAN's elastic constants, Slack's was typically off by a factor of 2.6, either way. The ground state's own program gives the stresses. Our own scripts fit the elastic constants to them, and apply the published formulas.", "caveats": ["The ground state's runs didn't search the filling of the open d or f shell, so a state of lower energy, perhaps with a gap, may have been missed."]}, "values": {"longitudinal_sound_speed_of_a_polycrystal_in_km/s": 6.72, "shear_sound_speed_of_a_polycrystal_in_km/s": 3.43, "Debye_mean_of_the_sound_speeds_in_km/s": 3.8, "highest_sound_speed_in_any_direction_in_km/s": 7.59, "lowest_sound_speed_in_any_direction_in_km/s": 2.95, "acoustic_impedance_of_a_polycrystal_in_MRayl": 46.4, "Debye_temperature_from_the_elastic_constants_in_K": 544, "least_lattice_thermal_conductivity_at_300_K_by_Cahill's_model_in_W/(m_K)": 1.38, "lattice_thermal_conductivity_at_300_K_by_Slack's_formula_in_W/(m_K)": null}, "structure": {"cell": {"a": 2.795, "c": 7.999}, "sites": [["Co", "3a", 0, 0, 0], ["O", "3b", 0, 0, 0.5]], "relaxed_in": "rev-vdW-DF2", "starting_structure": "a measured one from the Crystallography Open Database"}, "notes_on_the_results": {"notes": ["Sound, from the elastic constants by VASP's rev-vdW-DF2: in a polycrystal 6.72 km/s lengthwise and 3.43 in shear, from a bulk modulus of 203 GPa, a shear modulus of 81.3 GPa and a density of 6.90 g/cm³. Its acoustic impedance is 46.4 MRayl.", "The three waves' speeds in km/s are 6.27, 4.13 and 2.95 along a; 7.59, 3.82 and 3.82 along c. Over all directions they range from 2.95 to 7.59.", "Debye temperature: 544 K, from a mean speed of 3.80 km/s, which is over the single crystal's directions and weights the slowest waves most.", "Cahill's model gives 1.38 W/(m K) at 300 K for the conductivity that its lattice would have as a glass, which is roughly the least that it could have.", "In rev-vdW-DF2 it is a metal, whose electrons carry and scatter heat, so Slack's estimate is left out."]}, "run_times": {"this_calculation": ["The learned potential PET-OMat, finite-difference Hessian to precondition DFT's relaxation, 5 runs (4 atoms): 1 s each on 4 vCPUs, summing to 5 s.", "VASP, rev-vdW-DF2 relaxation in a fixed cell for the elastic constants, 5 runs (4 atoms, 26×26×26 k-mesh, spin-polarised, 1 step): 12 to 90 min each on 16 vCPUs, summing to 6.0 h.", "Together these used 96 vCPU-hours."]}}